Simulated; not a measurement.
{"step": "Ta((CH3)3CNH)(NH2)* → Ta((CH3)3CNH2)(NH)*", "face": "ε-TaN(10-11)", "about": "Part of a network of reactions for the thermal atomic layer deposition of TaN on itself. The slab was cut from the crystal at rev-vdW-DF2's lattice (a = 5.210, c = 2.913 Å), and is 9.2 Å thick, with its lowest 58% of atoms held and N outermost. In rev-vdW-DF2 it had the lowest surface energy of 12 endings with the film's own formula, of 4 low-index faces that aren't polar, each in its smallest cell. In rev-vdW-DF2's tests of this slab with Cl, CO and an adatom, a finer k-mesh than the energies' moved an energy of adsorption by up to 0.02 eV (0.7%), a wider cell (where the site was the same) by 0.006 eV (0.3%), and more held layers by 0.03 eV (1.1%), where the percentages are of those energies' mean size. Vibrations are taken on a rigid slab, so by the reduced mass the stretch of a bond to one of its N, other than H's, can be a quarter or more too low. The film is taken to be this form of the crystal, though it may grow in another, or be amorphous.", "method": "Plane-wave PAW DFT in our DFT code. rev-vdW-DF2 made the structures and vibrations, from starts that learned potentials proposed, and r²SCAN+rVV10, optB88-vdW and RPBE are single points on those structures. optB88-vdW is close kin to rev-vdW-DF2, so their agreement shows little, and RPBE has no dispersion, so it binds large fragments too weakly. A star marks what is adsorbed. Each fragment is alone in its cell on a clean face, where a film that grows is crowded and rough. Energies are electronic, with no zero-point energy unless they say so. The slab is Ta48N48, with its lowest 56 atoms held, in a cell of 1.12 nm² by 27.5 Å, with a dipole correction. Its k-mesh is 2×2 shifted for structures and 3×3 shifted for energies, which are extrapolated from a Gaussian smearing of 0.2 eV. Each energy had a search for lower electronic states. rev-vdW-DF2's also tested for a magnet, and the other methods have spin only where it found one. Wavenumbers are with the slab held still, so by the reduced mass the stretch of a bond to one of its atoms is too low, by up to about half where that atom is much the lighter. Reactants and products are each at their lowest found, and apart, from runs that aren't among those timed here. Atoms count as bonded within 1.22 times the sum of their covalent radii plus 0.1 Å, and hollows of different stacking aren't told apart.", "search": "The learned potential PET-MAD began 18 scans and 40 guesses with the bonds half made, and refined the lowest, which it also tried at 24 other places. Another learned potential climbed from 32 copies of the lowest tops. DFT tried 1 of the lowest paths, and a lower one may exist. Moves between sites and conformers are taken to be faster than the step. One calculator jumped between all these structures, which is the likely cause of any warning on its trajectory's energy.", "known_errors": ["Against 15 barriers of small molecules on Ru, Rh, Ir and NiAl, derived from measurements (three are those of functionals that match molecular beams, one of them RPBE), the mean absolute error was 0.41 eV (46% of the mean size) in rev-vdW-DF2, 0.50 (55%) in r²SCAN+rVV10, 0.35 (39%) in optB88-vdW and 0.16 (18%) in RPBE. On average rev-vdW-DF2 put the 7 from the gas 0.56 eV (77%) too low, the 5 splittings on the surface 0.29 eV (31%) too low and the 3 recombinations 0.28 eV (22%) too high. In rev-vdW-DF2, 29 differences between them of over 0.2 eV (0.87 on average) were 58% off, and 86% had the right sign. So rev-vdW-DF2 missed our pass mark (0.2 eV and 25%, with differences under 50% off and 85% right in sign). RPBE met it. Trends between faces are barely tested. No measured case had a halogen, a precursor or a large ligand, or was on Mo or a silicide.", "In all 26 whole reactions that were checked against tabulated enthalpies (of metal halides, carbonyls and RuO₄), all four methods put the way from the gaseous precursor to the film too far uphill, by a mean 1.6 to 1.9 eV a molecule (47% to 57% of the mean size). Their spread doesn't show this error, and how it's shared among the steps is unknown.", "A random 162 steps were searched again on PET-MAD alone, about three times as hard and from another seed. In rev-vdW-DF2 its top was over 0.1 eV lower (about 14% of a typical barrier) in 24, and that much higher in 11. Only 10 of the lower ones were converged saddles that lead to the products, and those were at most 0.5 eV lower.", "As a test of the program alone, VASP made r²SCAN+rVV10 single points on the same structures for 1099 steps of smaller fragments without spin. Its barriers differed from our DFT code's by a mean 0.004 eV (0.6% of their mean size), and by at most 0.03."], "outcome": "The top is a saddle that was converged on DFT's forces, with a negative curvature along its mode. DFT relaxations from its two sides gave the structures before and after it. Those could stop at 0.05 eV/Å, so either may be a shelf and no true minimum.", "top_above_the_reactants_eV": {"rev-vdW-DF2": 1.67, "r²SCAN+rVV10": 1.71, "optB88-vdW": 1.78, "RPBE": 1.52, "range": "0.26 eV, 16% of their mean size (0.11 eV without RPBE)"}, "reaction_energy_eV": {"rev-vdW-DF2": 0.39, "r²SCAN+rVV10": 0.35, "optB88-vdW": 0.39, "RPBE": 0.21, "range": "0.18 eV, 54% of their mean size (0.04 eV without RPBE)", "signs": "agree"}, "rates": {"about": "By transition-state theory, at kT/h over the highest in free energy of the top and the two sides, with no tunnelling, diffusion or count of equivalent paths. Where two fragments meet, a constant is per site, and is to be multiplied by both coverages. The adsorbate's atoms vibrate harmonically on a rigid slab, with imaginary modes and those under 50 cm⁻¹ raised to that, which understates the entropy of what is loosely bound.", "°C": [200, 300, 400], "forward": {"rev-vdW-DF2_zero_point_change_to_the_top_eV": -0.14, "rev-vdW-DF2_prefactor_over_the_top_at_300_°C_per_s": "3.4e+13", "log10_rate_constant_per_s": {"rev-vdW-DF2": [-2.9, 0.1, 2.1], "r²SCAN+rVV10": [-3.2, -0.2, 1.9], "optB88-vdW": [-4.0, -0.9, 1.3], "RPBE": [-1.2, 1.4, 3.3], "range": [2.8, 2.3, 2.0], "range_without_RPBE": [1.1, 1.0, 0.8]}}, "backward": {"rev-vdW-DF2_zero_point_change_to_the_top_eV": -0.16, "rev-vdW-DF2_prefactor_over_the_top_at_300_°C_per_s": "5.4e+12", "log10_rate_constant_per_s": {"rev-vdW-DF2": [0.7, 2.9, 4.4], "r²SCAN+rVV10": [-0.1, 2.2, 3.8], "optB88-vdW": [-0.4, 1.9, 3.6], "RPBE": [0.4, 2.6, 4.2], "range": [1.1, 1.0, 0.8], "range_without_RPBE": [1.1, 1.0, 0.8]}}}, "in_rev-vdW-DF2": {"apart": {"Ta((CH3)3CNH)(NH2)*": "Ta to 1 N and 4 Ta; N to 1 Ta (×2)", "Ta((CH3)3CNH2)(NH)*": "Ta to 1 N and 4 Ta; N to 2 Ta"}, "along_the_path": {"before": {"eV_against_the_top_on_the_structures_mesh": -1.01, "parting_N17–H19_Å": 1.04, "forming_N15–H19_Å": 3.59, "bonded": "Ta to 2 N and 4 Ta; N to 2 Ta"}, "top": {"eV_against_the_top_on_the_structures_mesh": 0.0, "parting_N17–H19_Å": 1.33, "forming_N15–H19_Å": 1.35, "bonded": "Ta to 2 N and 4 Ta; N to 2 Ta"}, "after": {"eV_against_the_top_on_the_structures_mesh": -0.8, "parting_N17–H19_Å": 3.09, "forming_N15–H19_Å": 1.03, "bonded": "Ta to 2 N and 4 Ta; N to 2 Ta"}}, "at_the_top": {"bonds_to_the_slab_Å": {"Ta1–N(s)": [2.02, 2.03], "Ta1–Ta(s)": [2.83, 2.84, 3.09, 3.42], "N17–Ta(s)": [2.15, 2.29]}, "own_bonds_Å": {"C2–C6": 1.53, "C6–C7": 1.53, "C6–C11": 1.53, "Ta1–N15": 2.15, "C6–N15": 1.48, "Ta1–N17": 2.47, "Ta1–H19": 2.19, "N15–H19": 1.35, "N17–H19": 1.33}, "bader_charge_e": 0.27, "bader_charges_e": {"Ta1": 1.41, "C2": 0.02, "C6": 0.36, "C7": -0.02, "C11": 0.02, "N15": -1.2, "N17": -1.4}, "work_function_eV": {"clean": 4.28, "with_it": 3.2}, "d_band_centre_of_the_bonded_atoms_when_clean_eV": 0.92, "largest_move_of_a_slab_atom_Å": 0.18, "wavenumbers_cm-1": "1400i 30 44 48 94 100 150 161 170 237 248 286 293 303 340 372 389 430 456 531 601 603 725 748 830 893 901 923 926 992 1012 1122 1193 1205 1287 1346 1351 1377 1414 1427 1431 1450 1453 1460 1490 1499 2826 2932 2939 2965 3002 3007 3008 3010 3014 3202 3394", "structure_Å": "Ta1 0.00 0.00 0.98; C2 -1.88 1.39 4.63; H3 -2.14 0.93 5.60; H4 -1.61 2.44 4.81; H5 -2.77 1.37 3.98; C6 -0.71 0.65 3.97; C7 -1.11 -0.81 3.67; H8 -1.32 -1.36 4.60; H9 -0.28 -1.36 3.18; H10 -2.00 -0.86 3.04; C11 0.53 0.67 4.87; H12 0.31 0.20 5.85; H13 1.37 0.14 4.40; H14 0.85 1.71 5.06; N15 -0.38 1.27 2.67; H16 0.12 2.16 2.78; N17 -2.11 1.25 0.71; H18 -2.84 0.59 1.03; H19 -1.39 1.48 1.80; Ta(s) -1.71 0.18 -1.27; Ta(s) 0.33 -2.47 -0.85; Ta(s) 0.29 2.85 -0.89; N(s) 0.33 0.79 -0.86; Ta(s) 2.44 0.13 -0.47; N(s) -1.19 -1.42 0.17; Ta(s) -2.91 2.84 -0.50"}}, "run_times": ["a search for a fragment's poses with the learned potential PET-MAD (115 atoms): 1,087 s on 16 vCPUs (AMD EPYC).", "a search for a step's saddles with the learned potential PET-MAD (115 atoms): 1,480 s on 16 vCPUs (AMD EPYC).", "rev-vdW-DF2 search for a saddle and its ends in our DFT code, with the learned potential PET-MAD choosing the steps (115 atoms): 1,134 s on 16 vCPUs (AMD EPYC).", "rev-vdW-DF2 relaxation of a slab in our DFT code (96 atoms): 72 s on 16 vCPUs (AMD EPYC).", "rev-vdW-DF2 single point on a slab in our DFT code, with a search for lower electronic states, 3 runs (96 to 115 atoms): 88 to 739 s each on 16 vCPUs (AMD EPYC, Intel Xeon).", "r²SCAN+rVV10 single point on a slab in our DFT code, with a search for lower electronic states, 2 runs (96 to 115 atoms): 280 to 562 s each on 16 vCPUs (AMD EPYC, Intel Xeon).", "optB88-vdW single point on a slab in our DFT code, with a search for lower electronic states, 2 runs (96 to 115 atoms): 118 to 127 s each on 16 vCPUs (AMD EPYC, Intel Xeon).", "RPBE single point on a slab in our DFT code, with a search for lower electronic states, 2 runs (96 to 115 atoms): 103 to 110 s each on 16 vCPUs (AMD EPYC, Intel Xeon).", "searches for saddles and their ends with a learned potential, and not DFT (115 atoms): 32 s on one shared H100.", "rev-vdW-DF2 force constants of an adsorbate by finite differences in our DFT code, 4 runs (115 atoms): 756 to 2,342 s each on 16 vCPUs (AMD EPYC, Intel Xeon)."]}